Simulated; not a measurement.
{"formula": "Sn2P2Se6", "space_group": "P2_1/c", "property": "relaxed structure and ground state", "method": {"name": "vdW-DF3-opt2", "program": "VASP 6.6.1", "in_general": "The crystal is relaxed with density functional theory in VASP, a plane-wave PAW code, using vdW-DF3-opt2, a nonlocal van der Waals functional, with spin. DFT starts from a learned potential's guess (PET-MAD or PET-OMat) where that lies near the starting structure, and from the starting structure too where the guess goes far. A few collinear magnetic orders are tried wherever a moment survives, and the relaxation keeps the starting symmetry unless such an order lowers it. All this is at 0 K, for perfectly ordered crystals, without zero-point energy, spin–orbit coupling or a Hubbard U. VASP gives the energies, forces and stresses, and our own optimiser moves the atoms and the cell, with the stress corrected for the finite cutoff."}, "notes": ["Its formula, as written here, counts as 2 formula units."], "values": {"volume_Å3_per_atom": 25.24, "density_g_per_cm3": 5.09, "formation_energy_eV_per_atom": -0.247, "band_gap_eV": 1.21, "least_direct_gap_eV": 1.38, "magnetic_order": "none"}, "structure": {"cell": {"a": 6.909, "b": 7.641, "c": 11.62, "beta": 124.61}, "sites": [["Sn", "4e", 0.204, 0.1139, 0.2348], ["P", "4e", 0.1282, 0.6076, 0.0646], ["Se", "4e", 0.1139, 0.1907, 0.9458], ["Se", "4e", 0.2798, 0.7067, 0.9521], ["Se", "4e", 0.3835, 0.0103, 0.7733]], "relaxed_in": "vdW-DF3-opt2", "starting_structure": "a measured one from the Crystallography Open Database", "before_relaxation": {"space_group": "P2_1/c", "cell": {"a": 6.81, "b": 7.679, "c": 11.706, "beta": 124.47}, "sites": [["Sn", "4e", 0.2158, 0.1251, 0.254], ["P", "4e", 0.1249, 0.6062, 0.0649], ["Se", "4e", 0.1083, 0.1916, 0.944], ["Se", "4e", 0.2862, 0.6979, 0.9585], ["Se", "4e", 0.3787, 0.0075, 0.7693]]}}, "measured": ["Measured at an unlisted temperature: a = 6.810 Å, b = 7.679 Å, c = 11.706 Å and β = 124.47° (Soviet Physics, Crystallography 33, 761, 1988; COD 1540830). The relaxed volume is the same. In the measured cell, the relaxed fractional coordinates put every atom within 0.21 Å of its measured place."], "notes_on_the_results": {"notes": ["Relaxed Sn₂P₂Se₆ (its formula unit is taken as SnPSe₃): space group P2_1/c, 20 atoms in the primitive cell, 25.24 Å³ per atom, 5.09 g/cm³", "Neighbours: Sn has 8 Se at 3.06 to 3.42 Å. P has 3 Se (2 at 2.22 and 1 at 2.23 Å) and 1 P at 2.25 Å. Se1 has 1 P at 2.23 Å and 3 Sn (1 at 3.07, 1 at 3.10 and 1 at 3.22 Å). Se2 has 1 P at 2.22 Å and 3 Sn (1 at 3.09, 1 at 3.34 and 1 at 3.42 Å). Se3 has 1 P at 2.22 Å and 2 Sn at 3.06 Å. The shortest Sn–P distance is 3.58 Å.", "DFT ends in this structure both from the starting structure and from a learned potential's guess.", "Formation energy: −0.247 eV per atom, from white Sn (space group I4_1/amd; vdW-DF3-opt2 puts this form 13 meV per atom lower than grey Sn), black P (space group Cmce; measured enthalpies usually start from red P or else from white P, which lies higher) and trigonal Se (space group P3_121).", "Magnetism: no moments survive from a start with parallel spins.", "Band gap (vdW-DF3-opt2): 1.21 eV, indirect, from a point near k = (0, 0.33, 0) to a point near k = (0.38, 0, −0.62). The least direct gap is 1.38 eV, at a point near k = (0.02, 0.26, −0.03). Here k is in the reciprocal axes of the conventional cell."]}, "run_times": {"this_calculation": ["VASP, vdW-DF3-opt2 single point, 2 runs (20 atoms, 12 k-points, spin-polarised, light settings): 53 to 84 s each on 32 vCPUs.", "The learned potential PET-OMat, finite-difference Hessian to precondition DFT's relaxation, 3 runs (20 atoms): 11 s each on 4 vCPUs (AMD EPYC), summing to 33 s.", "VASP, vdW-DF3-opt2 relaxation, 3 runs (20 atoms): from 2.8 min (8 k-points, 4 steps) to 9.5 min (54 k-points, 5 steps) on 32 vCPUs (AMD EPYC), summing to 20 min.", "VASP, vdW-DF3-opt2 single point with band energies (20 atoms, 24 k-points, bands at 186 k-points): 7.7 min on 32 vCPUs (AMD EPYC).", "Together these used 16 vCPU-hours."]}}